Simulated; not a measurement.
{"formula": "Ca4IrO6", "space_group": "R-3c", "property": "lattice thermal conductivity", "of": {"temperature_K": 300}, "method": {"name": "the phonons' Boltzmann equation with three-phonon, four-phonon and isotope scattering but none by electrons or spins, and wave-like tunnelling between branches, on forces from r²SCAN", "program": "The DFT code, phono3py 4.13 and FourPhonon 1.3, with our own scripts for the force constants", "known_error": "In our test of r²SCAN near 300 K on 44 crystals that are bonded in three dimensions, it lay typically 13% above single crystals' measured values and 50% above polycrystals', and one in ten was off by a factor of 2. None of those was a metal or a magnet, or held hydrogen."}, "notes": ["The conductivity is a mean over directions, for the perfect lattice as it is at 0 K, whether or not that survives to this temperature.", "The force constants were fitted to the forces in 64 randomly displaced supercells, without the long-range forces of Born charges, which need a gap.", "In r²SCAN the crystal has no gap, or one of under 0.1 eV. Heat that electrons carry, which is most of a good metal's, is left out, and so is their scattering of phonons. In our test, InAs, InSb and black phosphorus, whose calculated gaps are under 0.1 eV, came within 13% of their measured conductivities. Cu, TiC and θ-TaN came within 15% of the lattice's part in published calculations that have that scattering, but W was 4 times as high. Al was about 2 to 3.5 times as high as published even without it. TiN, HfN, TaC and NbC, which were checked for their high values, were 4 to 9 times as high as published lattice parts.", "The strongest bonds set the cubic forces' share, which says little of a loosely held atom.", "The carriers' medians are weighted by the heat that each mode carries, and that of the free path needn't be the product of the other two. These medians follow whichever modes still carry the heat, so more scattering can raise them.", "Branches are counted from the lowest at each wavevector.", "The phonons' mesh has 375 wavevectors, and a listed mode's share of the heat is that of all its equivalent wavevectors together. The modes nearest Γ also stand for the longer waves that the mesh misses, so their shares, and those of the lowest frequencies, depend on the mesh.", "Tunnelling between branches is in the conductivity, and is left out of the shares of the heat and of the medians. Tunnelling isn't calculated again for any figure in grains, with one isotope or without four-phonon scattering.", "The grains' walls are taken to scatter every phonon.", "The heat capacity and the diffusivity too are the vibrations' alone.", "The supercells' electrons are smeared by 0.2 eV, which weakens any anomaly that comes from the Fermi surface.", "Wavevectors q are in the reciprocal axes of the conventional cell.", "The values leave out spin–orbit coupling.", "The remaining notes are on the crystal's structure and ground state.", "The ground state's two gaps alone don't show whether spin–orbit coupling has inverted the bands.", "Without a U, r²SCAN can turn an insulating oxide or halide with moments into a metal.", "The magnetic orders were compared without spin–orbit coupling, which is strong on Ir, and can change which is lowest.", "r²SCAN can give a metal moments that are too large, or that the real one lacks, and can choose the wrong order."], "caution": "The crystal's structure or ground state is in some doubt; see the notes after the results.", "values": {"conductivity_W_per_m_K": 4.0, "conductivity_by_axis_W_per_m_K": {"a": 3.1, "b": 3.1, "c": 5.6}, "isotopically_pure_conductivity_W_per_m_K": 4.0, "conductivity_in_100_nm_grains_W_per_m_K": 3.2, "lattice_thermal_diffusivity_mm2_per_s": 1.5, "isochoric_heat_capacity_MJ_per_m3_K": 2.68, "heat_carriers": {"median_free_path_nm": 19, "median_speed_km_per_s": 3.1, "median_lifetime_ps": 4.4, "percent_of_heat_capacity_that_carries_half_the_heat": 1.1}, "frequency_below_which_heat_is_carried_cm-1": {"50%": 75, "90%": 213}, "percent_of_heat_by_frequency_cm-1": {"0 to 50": 30, "50 to 100": 37, "100 to 150": 18, "150 to 200": 4, "200 to 250": 3, "250 to 300": 3, "300 to 350": 1, "over 350": 4}, "percent_of_heat_by_branch": {"1": 18, "2": 22, "3": 26, "4": 8, "5": 4, "6": 4, "7 to 66": 18}, "modes_that_carry_the_most_heat": [{"branch": 3, "at": "q = (1/5, 0, 0)", "equivalent_wavevectors": 6, "frequency_cm-1": 45, "speed_km_per_s": 5.3, "lifetime_ps": 13, "percent_of_heat": 5.0}, {"branch": 3, "at": "q = (0, 0, 1/5)", "equivalent_wavevectors": 2, "frequency_cm-1": 42, "speed_km_per_s": 6.9, "lifetime_ps": 27, "percent_of_heat": 4.2}, {"branch": 3, "at": "q = (0, 1/5, 1/5)", "equivalent_wavevectors": 6, "frequency_cm-1": 60, "speed_km_per_s": 5.9, "lifetime_ps": 9.4, "percent_of_heat": 3.5}, {"branch": 3, "at": "q = (1/5, 0, 1/5)", "equivalent_wavevectors": 6, "frequency_cm-1": 62, "speed_km_per_s": 6.0, "lifetime_ps": 7.8, "percent_of_heat": 3.0}, {"branch": 2, "at": "q = (1/5, 0, 0)", "equivalent_wavevectors": 6, "frequency_cm-1": 29, "speed_km_per_s": 3.5, "lifetime_ps": 17, "percent_of_heat": 2.9}, {"branch": 1, "at": "q = (1/5, 0, 0)", "equivalent_wavevectors": 6, "frequency_cm-1": 20, "speed_km_per_s": 2.5, "lifetime_ps": 26, "percent_of_heat": 2.2}, {"branch": 2, "at": "q = (0, 1/5, 1/5)", "equivalent_wavevectors": 6, "frequency_cm-1": 35, "speed_km_per_s": 3.5, "lifetime_ps": 17, "percent_of_heat": 2.2}, {"branch": 2, "at": "q = (1/5, 0, 1/5)", "equivalent_wavevectors": 6, "frequency_cm-1": 34, "speed_km_per_s": 3.3, "lifetime_ps": 18, "percent_of_heat": 2.2}], "heat_capacity_weighted_anharmonic_linewidth_percent_of_frequency": 2.4, "cubic_forces_at_classical_thermal_displacements_percent_of_harmonic": 15, "four_phonon_percent_of_heat_carrying_phonons_scattering": 7, "tunnelling_percent_of_conductivity": 12}, "structure": {"cell": {"a": 9.328, "c": 11.144}, "sites": [["Ca", "6a", 0, 0, 0.25], ["Ca", "18e", 0.3615, 0, 0.25], ["Ir", "6b", 0, 0, 0], ["O", "36f", 0.0321, 0.1918, 0.3959]], "relaxed_in": "r²SCAN", "starting_structure": "a measured one from the Crystallography Open Database"}, "ground_state": {"method": "r²SCAN", "program": "dft", "energy_above_hull_meV_per_atom": 30, "magnetic_order": "ferromagnetic", "kind_of_order_is_decided_in_this_method": false}, "notes_on_the_results": {"notes": ["The forces are those of the ferromagnetic state that was calculated, at 0 K. Its spins then have less symmetry than the crystal, so the fit averages the force constants over their domains, and misses the harmonic forces by 3.5%. Heat that the spins carry is left out, and so is their scattering of phonons. That scattering would lower the lattice's part, above all where the spins are disordered.", "The conductivity would be 7% higher without four-phonon scattering, and unchanged in the relaxation-time approximation.", "Our own correction for the longest sound waves, which phono3py's mesh samples poorly, gives 11% of the conductivity.", "A separate calculation of its harmonic spectrum, by frozen waves, found no imaginary mode at its own wavevectors.", "The remaining notes are on the crystal's structure and ground state.", "The magnetic order is undecided, since the lowest states are too close to rank with confidence.", "A distortion to a lower symmetry strains the crystal by up to 1.0% and shifts atoms by up to 0.03 Å, which is averaged out in the structure that is given."]}, "run_times": {"this_property": ["Drawing of randomly displaced supercells: 2 s on 4 vCPUs (AMD EPYC).", "r²SCAN single point, 68 runs (spin-polarised): from 66 s (66 atoms, 24 k-points) to 6.6 min (110 atoms, 36 k-points) on 16 vCPUs (AMD EPYC), summing to 2.6 h.", "phono3py and FourPhonon, phonon Boltzmann transport with three-phonon scattering and randomly sampled four-phonon processes, after a fit of force constants to given forces (22 atoms, 375 three-phonon q-points): 6.3 min on 16 vCPUs (AMD EPYC).", "Together these used 43 vCPU-hours."]}}